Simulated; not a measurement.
{"formula": "K2EuP4O12", "space_group": "I-4", "property": "electric field gradients and quadrupole couplings", "method": {"name": "r²SCAN", "program": "dft", "known_error": "In our tests on 74 crystals, none a known magnet or with a U, 83 quadrupole couplings lay typically 10% from the measured ones, but small ones can be far off, and in four salts with nearly degenerate d orbitals Fe's Mössbauer splittings were mostly 1.6 to 3 times too large."}, "notes": ["The gradients are for atoms at rest. Vzz is the tensor's principal value of largest size. A coupling is the size of eQVzz/h, for the isotope's tabulated quadrupole moment Q (Stone, IAEA, INDC(NDS)-0833, 2021). A site's number counts its element's sites in the structure's order.", "Spin–orbit coupling is left out, which can move the gradients at and beside Eu. In our tests it moved some heavy elements' by next to nothing, and Bi's in Bi₂Se₃ by over half.", "We haven't compared a gradient at Eu with measurement, so the known error doesn't cover it.", "The gradients are those of the magnetic state, whose order, uneven filling of the orbitals or slight distortion can give a site a gradient or an asymmetry that the structure's symmetry forbids. Where it makes a site's atoms differ, the largest is given. An NQR line leaves out the hyperfine field of that order, which would split it.", "The remaining notes are on the crystal's structure and ground state.", "r²SCAN can make the volume of a compound of divalent Eu 5% too small.", "r²SCAN puts europium's filled 4f states too high, so the real gap may be much wider than r²SCAN's.", "r²SCAN can choose the wrong magnetic order, or give one to a crystal that really has none."], "caution": "The crystal's structure or ground state is in some doubt; see the notes after the results.", "values": {"sites": {"K": {"Vzz_1e21_V_per_m2": -2.18, "asymmetry": 0.16, "Vzz_axis": "at right angles to c", "isotope": "39K", "quadrupole_coupling_size_MHz": 3.18, "highest_NQR_line_MHz": 1.6}, "Eu": {"Vzz_1e21_V_per_m2": 0.6, "asymmetry": 0.0, "isotope": "151Eu", "quadrupole_coupling_size_MHz": 13.1, "highest_NQR_line_MHz": 3.93}, "P": {"Vzz_1e21_V_per_m2": -8.13, "asymmetry": 0.6}, "O1": {"Vzz_1e21_V_per_m2": 12.8, "asymmetry": 0.43, "isotope": "17O", "quadrupole_coupling_size_MHz": 7.95, "highest_NQR_line_MHz": 2.3}, "O2": {"Vzz_1e21_V_per_m2": 7.76, "asymmetry": 0.19, "isotope": "17O", "quadrupole_coupling_size_MHz": 4.8, "highest_NQR_line_MHz": 1.43}, "O3": {"Vzz_1e21_V_per_m2": 8.01, "asymmetry": 0.12, "isotope": "17O", "quadrupole_coupling_size_MHz": 4.96, "highest_NQR_line_MHz": 1.48}}}, "structure": {"cell": {"a": 7.426, "c": 10.162}, "sites": [["K", "4e", 0, 0, 0.1735], ["Eu", "2c", 0, 0.5, 0.25], ["P", "8g", 0.1583, 0.22, 0.5341], ["O", "8g", 0.0542, 0.8043, 0.565], ["O", "8g", 0.1121, 0.6923, 0.0408], ["O", "8g", 0.189, 0.7523, 0.3365]], "relaxed_in": "r²SCAN", "starting_structure": "a guess, made by putting other elements into another crystal's structure, and relaxing or resizing it with learned potentials"}, "ground_state": {"method": "r²SCAN", "program": "dft", "energy_above_hull_meV_per_atom": 3, "magnetic_order": "ferromagnetic", "kind_of_order_is_decided_in_this_method": false}, "notes_on_the_results": {"notes": ["The remaining notes are on the crystal's structure and ground state.", "The magnetic order is undecided, since the lowest states are too close to rank with confidence. The spins lie 7.3 Å or more apart and hardly couple, so they would be paramagnetic at all but the lowest temperatures."]}, "run_times": {"this_property": ["r²SCAN single point with electric field gradients (19 atoms, 6×6×6 k-mesh, spin-polarised): 42 s on 16 vCPUs (Intel Xeon)."]}}